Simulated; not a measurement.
{"formula": "RhIr2Ga3", "space_group": "P4/mmm", "property": "Bader charges", "method": {"name": "r²SCAN, with Bader's analysis of the density", "program": "our DFT code", "known_error": "In our tests on over 100 crystals, our DFT code's and VASP's mean charges of an element differed by 0.01 e in the median, and by about 0.3 e at most, in perchlorates, where our DFT code's match a calculation with all the electrons."}, "notes": ["Sites are numbered by element in the order of the structure's list, and are given only where an element's atoms differ by 0.05 e or more.", "A Bader charge is not an oxidation state: in a salt it's usually smaller, and in an alloy it also counts how the atoms share the space.", "Our own script averages the atoms' charges, and gives any maximum of the density on a bond between two like atoms of a non-metal or metalloid to those atoms.", "Electrons between the atoms, as in an electride, count as an atom's unless the density has a maximum there.", "The values leave out spin–orbit coupling."], "values": {"mean_charges_e": {"Rh": -0.64, "Ir": -0.89, "Ga": 0.81}, "charges_of_unlike_sites_e": {"Ga1": 0.88, "Ga2": 0.77}, "mean_basin_volumes_Å3": {"Rh": 16.0, "Ir": 18.1, "Ga": 10.1}}, "structure": {"cell": {"a": 3.018, "c": 9.053}, "sites": [["Rh", "1a", 0, 0, 0], ["Ir", "2g", 0, 0, 0.3323], ["Ga", "1d", 0.5, 0.5, 0.5], ["Ga", "2h", 0.5, 0.5, 0.1631]], "relaxed_in": "r²SCAN", "starting_structure": "a calculated one from the Alexandria database"}, "ground_state": {"method": "r²SCAN", "program": "our DFT code", "energy_above_hull_meV_per_atom": 5, "magnetic_order": "none"}, "run_times": {"this_property": ["Our DFT code, r²SCAN single point with Bader charges (6 atoms, 1,024 k-points): 19 s on 4 vCPUs (AMD EPYC)."]}}